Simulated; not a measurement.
{"formula": "YbAcON", "space_group": "Pca2_1", "property": "Bader charges", "method": {"name": "r²SCAN, with Bader's analysis of the density", "program": "our DFT code", "known_error": "In our tests on over 100 crystals, our DFT code's and VASP's mean charges of an element differed by 0.01 e in the median, and by about 0.3 e at most, in perchlorates, where our DFT code's match a calculation with all the electrons."}, "notes": ["A Bader charge is not an oxidation state: in a salt it's usually smaller, and in an alloy it also counts how the atoms share the space.", "Our own script averages the atoms' charges, and gives any maximum of the density on a bond between two like atoms of a non-metal or metalloid to those atoms.", "The values leave out spin–orbit coupling.", "The remaining notes are on the crystal's structure and ground state.", "r²SCAN binds trivalent Yb too weakly, by about 0.6 eV for each Yb atom beyond its usual error, and divalent YbCl₂ by 0.4, in our tests against measurement.", "r²SCAN puts ytterbium's filled 4f states too high, so the real gap may be much wider than r²SCAN's.", "With spin–orbit coupling a gap in r²SCAN is usually too narrow, so it needn't be nearer the real one than the gap without."], "structure": {"cell": {"a": 6.641, "b": 8.426, "c": 5.823}, "sites": [["Yb", "4a", 0.0777, 0.112, 0], ["Ac", "4a", 0.0587, 0.6421, 0.0045], ["O", "4a", 0.1032, 0.0961, 0.6206], ["N", "4a", 0.0652, 0.6424, 0.5512]], "relaxed_in": "r²SCAN", "starting_structure": "a calculated one from the Open Quantum Materials Database"}, "values": {"mean_charges_e": {"Yb": 1.56, "Ac": 1.9, "O": -1.51, "N": -1.95}, "mean_basin_volumes_Å3": {"Yb": 17.3, "Ac": 26.4, "O": 17.0, "N": 20.8}}, "ground_state": {"method": "r²SCAN", "program": "our DFT code", "energy_above_hull_meV_per_atom": 111, "magnetic_order": "none"}, "notes_on_the_results": {"notes": ["The remaining notes are on the crystal's structure and ground state.", "One compound that might be among its lowest competing phases, YbAc₉ (structure by analogy, space group Amm2, with 20 atoms in its primitive cell), went uncalculated, so the energy above the hull may be too low.", "Spin–orbit coupling takes the ground state's density of states at the Fermi level from 0.00 to 1.39 per eV per atom."]}, "run_times": {"this_property": ["Our DFT code, r²SCAN single point with Bader charges (16 atoms, 120 k-points): 4.5 min on 4 vCPUs (Intel Xeon)."]}}